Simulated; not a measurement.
{"material": "amorphous Sn₆₉Al₁₉In₁₂ oxide", "family": "amorphous oxide semiconductors", "design": {"base": "Sn", "second": "Al", "second_percent": 19, "third": "In", "third_percent": 12, "fourth": null, "fourth_percent": 0}, "nominal_atomic_percent": {"Al": 6.68, "In": 4.22, "O": 64.85, "Sn": 24.25}, "method": "One cell of this glass, which learned potentials quenched from the melt and DFT then relaxed. One cell's values scatter about the glass's. Springs kept the hot anions from pairing. So fast a quench leaves more disorder than a real glass has, and the composition may really crystallise or unmix. VASP then calculated the cells in r²SCAN+rVV10 at one k-point, without spin. A cell counts as relaxed if no force is over 0.15 eV/Å. A learned potential proposes how the ions follow a strain or a field, and directions in which it slides are pinned. That can leave one cell's modulus a fifth too high. The moduli are Voigt's averages, an upper bound. Neighbours are counted within 1.32 times the cation's usual distance to its three nearest anions, and their means are over the cations. The mean bond length averages each kind of bond's median. The formation energy is from the elements' crystals and molecules, whose runs had their own cutoff and k-meshes, with no correction. The electrons' responses are plain r²SCAN's. The spectrum is of independent electrons on a finer mesh, with the empty bands raised by HSE06's shift. Tauc's line is fitted where α is 30,000 to 200,000 per cm, and no gap is given where it ends well below the cells' lowest transitions. The index is at 633 nm, from ε∞ in a finite field, with that spectrum's dispersion.", "check_against_measurements": {"summary": "Against measurements on dense films and bulk glasses of oxides and oxynitrides, this method's mean error, and its root-mean-square error in a change, were: density 1% low and 5% (45 cases); Young's modulus 18% low and 21% (29 cases); index 1% high and 3% (34 cases); dielectric constant κ 3% low and 37% (76 cases); Tauc gap 13% low and 23% (31 cases, and 1 with no value). Over amorphous materials of all sorts, they were 1% high and 2% for 50 bond lengths, and 1% high and 13% for 53 coordination numbers. No formation energy or thermal conductivity was compared.", "properties": {"density": {"bar": "met", "least_change_taken_as_resolved": "12%"}, "Young's modulus": {"bar": "missed, with an error in a change of 21% (23% among films), against a bar of 11% and 64% for predicting no change", "least_change_taken_as_resolved": "26%"}, "refractive index": {"bar": "missed, with an error in a change of 4.1% among films, against a bar of 3.5% and 19% for predicting no change", "least_change_taken_as_resolved": "7%"}, "dielectric constant κ": {"bar": "missed, with an error in a change of 37% (45% among films), against a bar of 15% and 90% for predicting no change", "least_change_taken_as_resolved": "57%"}, "mean bond length": {"bar": "missed, with an error in a change of 2.7% among films, against a bar of 2% and 22% for predicting no change", "least_change_taken_as_resolved": "4%"}, "mean coordination number": {"bar": "missed, with an error in a change of 13% (15% among films), against a bar of 10% and 69% for predicting no change", "least_change_taken_as_resolved": "17%"}}}, "atoms_in_the_cell": {"Al": 7, "In": 5, "O": 66, "Sn": 24}, "density_g_per_cm3": 6.138, "youngs_modulus_gpa": 125.094, "mean_coordination": 5.639, "mean_bond_length_angstrom": 2.038, "formation_energy_ev_per_atom": -1.982, "bulk_modulus_gpa": 119.373, "shear_modulus_gpa": 47.193, "failures": [], "structure_from_the_learned_potential": {"cubic_cell_side_angstrom": 10.837, "positions_angstrom": {"Al": [[9.529, 4.945, 0.128], [5.719, 7.552, 6.918], [10.592, 3.727, 3.126], [10.288, 0.126, 8.471], [1.413, 6.51, 2.384], [8.96, 6.68, 2.266], [6.678, 4.517, 0.789]], "In": [[10.05, 5.779, 5.747], [6.564, 1.824, 3.387], [3.725, 3.966, 1.865], [0.752, 3.334, 8.468], [7.86, 10.661, 6.259]], "O": [[1.883, 1.743, 7.733], [4.617, 1.796, 2.388], [8.205, 3.887, 10.127], [9.336, 9.03, 10.741], [3.229, 9.674, 10.16], [6.186, 5.646, 10.168], [10.08, 0.557, 0.908], [8.926, 6.23, 9.626], [0.681, 10.375, 9.611], [4.79, 8.301, 8.263], [4.712, 7.818, 1.093], [9.073, 9.61, 4.849], [2.148, 2.681, 2.152], [3.471, 6.813, 9.686], [9.494, 4.11, 4.45], [3.122, 5.661, 5.827], [6.962, 8.588, 10.15], [1.588, 7.834, 7.016], [4.257, 8.249, 5.78], [1.697, 1.979, 4.839], [9.952, 1.83, 8.861], [6.721, 8.79, 5.962], [8.541, 1.453, 4.506], [5.388, 10.434, 0.902], [5.808, 8.67, 3.412], [8.777, 6.658, 4.079], [3.982, 3.353, 6.719], [8.18, 5.406, 1.332], [7.935, 1.707, 7.113], [2.991, 7.002, 3.335], [7.69, 0.136, 2.346], [3.603, 10.027, 3.172], [2.62, 4.393, 8.984], [3.818, 3.881, 4.045], [2.831, 10.222, 7.728], [7.952, 8.163, 2.144], [7.19, 7.267, 8.008], [0.148, 4.715, 9.899], [5.429, 5.197, 1.953], [1.086, 4.81, 3.632], [0.524, 7.194, 4.702], [5.848, 6.297, 4.568], [3.724, 0.632, 5.184], [6.516, 3.388, 4.878], [1.759, 8.241, 1.406], [4.33, 1.464, 9.445], [6.365, 3.404, 8.431], [0.609, 4.279, 6.546], [7.167, 0.828, 10.255], [1.621, 2.202, 10.233], [10.744, 1.924, 3.048], [1.628, 9.612, 5.023], [4.865, 3.497, 0.008], [8.788, 10.018, 8.18], [10.492, 9.484, 2.674], [2.33, 5.464, 1.211], [10.584, 6.435, 1.694], [0.03, 10.714, 6.794], [5.638, 5.701, 7.156], [6.329, 0.307, 4.865], [9.658, 7.594, 6.967], [8.596, 4.608, 7.006], [10.302, 3.726, 1.351], [6.841, 2.803, 1.5], [0.996, 7.618, 9.646], [1.989, 0.17, 1.41]], "Sn": [[8.786, 8.098, 8.94], [9.56, 0.326, 3.069], [2.863, 1.133, 3.256], [8.305, 3.101, 5.679], [0.291, 9.53, 0.743], [0.577, 2.021, 1.035], [4.862, 9.86, 4.789], [5.037, 4.668, 5.526], [2.649, 8.382, 8.617], [4.97, 6.873, 2.879], [10.783, 8.843, 5.869], [4.335, 3.415, 8.723], [2.14, 3.972, 5.244], [2.493, 0.59, 9.366], [5.507, 1.562, 0.42], [1.779, 5.844, 10.175], [7.472, 9.745, 0.802], [7.362, 5.288, 8.514], [1.981, 0.438, 6.209], [5.351, 7.438, 10.007], [3.464, 9.436, 1.281], [2.486, 7.466, 5.263], [7.624, 8.234, 4.21], [7.98, 2.192, 9.092]]}}, "structure_relaxed_by_dft": {"cubic_cell_side_angstrom": 10.809, "positions_angstrom": {"Al": [[9.501, 4.923, 0.145], [5.704, 7.544, 6.904], [10.613, 3.688, 3.124], [10.256, 0.136, 8.445], [1.401, 6.467, 2.413], [8.94, 6.654, 2.27], [6.67, 4.496, 0.781]], "In": [[10.035, 5.764, 5.728], [6.538, 1.815, 3.374], [3.712, 3.961, 1.848], [0.746, 3.34, 8.452], [7.848, 10.634, 6.24]], "O": [[1.875, 1.752, 7.71], [4.586, 1.783, 2.377], [8.172, 3.87, 10.117], [9.3, 8.99, 10.718], [3.217, 9.652, 10.134], [6.166, 5.623, 10.136], [10.028, 0.538, 0.893], [8.902, 6.204, 9.603], [0.677, 10.355, 9.575], [4.769, 8.278, 8.244], [4.703, 7.802, 1.089], [9.041, 9.566, 4.824], [2.123, 2.696, 2.139], [3.446, 6.794, 9.664], [9.503, 4.084, 4.435], [3.139, 5.668, 5.815], [6.932, 8.563, 10.118], [1.576, 7.817, 6.994], [4.251, 8.24, 5.769], [1.677, 2.001, 4.836], [9.929, 1.838, 8.85], [6.706, 8.775, 5.962], [8.543, 1.429, 4.503], [5.361, 10.402, 0.91], [5.779, 8.665, 3.407], [8.766, 6.626, 4.084], [3.968, 3.345, 6.688], [8.158, 5.382, 1.343], [7.936, 1.703, 7.098], [2.995, 6.991, 3.326], [7.657, 0.123, 2.351], [3.574, 10.014, 3.171], [2.607, 4.395, 8.961], [3.828, 3.876, 4.027], [2.824, 10.199, 7.694], [7.908, 8.119, 2.147], [7.178, 7.248, 7.982], [0.142, 4.708, 9.89], [5.418, 5.187, 1.935], [1.105, 4.814, 3.626], [0.532, 7.178, 4.667], [5.878, 6.292, 4.544], [3.712, 0.663, 5.179], [6.527, 3.383, 4.861], [1.76, 8.208, 1.408], [4.32, 1.457, 9.402], [6.347, 3.39, 8.401], [0.617, 4.285, 6.538], [7.139, 0.815, 10.233], [1.625, 2.198, 10.204], [10.745, 1.875, 3.043], [1.622, 9.606, 4.993], [4.849, 3.492, 10.807], [8.764, 9.995, 8.163], [10.464, 9.438, 2.657], [2.323, 5.455, 1.216], [10.559, 6.414, 1.681], [0.017, 10.699, 6.763], [5.627, 5.69, 7.133], [6.308, 0.323, 4.865], [9.639, 7.578, 6.948], [8.582, 4.593, 6.982], [10.27, 3.696, 1.359], [6.819, 2.784, 1.493], [0.969, 7.629, 9.622], [1.97, 0.18, 1.399]], "Sn": [[8.772, 8.071, 8.917], [9.53, 0.304, 3.055], [2.828, 1.145, 3.244], [8.314, 3.079, 5.658], [0.289, 9.476, 0.725], [0.566, 1.991, 1.019], [4.837, 9.857, 4.776], [5.052, 4.654, 5.503], [2.639, 8.369, 8.591], [4.966, 6.857, 2.865], [10.749, 8.826, 5.833], [4.319, 3.416, 8.694], [2.163, 3.97, 5.256], [2.489, 0.592, 9.334], [5.477, 1.552, 0.417], [1.756, 5.851, 10.166], [7.442, 9.711, 0.802], [7.348, 5.273, 8.486], [1.967, 0.454, 6.19], [5.326, 7.413, 9.984], [3.448, 9.409, 1.286], [2.485, 7.461, 5.246], [7.577, 8.179, 4.217], [7.952, 2.18, 9.075]]}}, "run_times": ["melt and quench on the learned potential PET-MAD-S 1.6 (with VASP's single points, to correct its pressure), 5 runs (97 to 102 atoms): 2,087 to 5,019 s each on 16 vCPUs (AMD EPYC, Intel Xeon).", "r²SCAN+rVV10 relaxation in VASP, 6 runs (97 to 102 atoms): 330 to 878 s each on 16 vCPUs (AMD EPYC, Intel Xeon).", "r²SCAN response to a field in VASP, 4 runs (97 to 102 atoms): 1,108 to 2,796 s each on 16 vCPUs (AMD EPYC, Intel Xeon).", "r²SCAN+rVV10 force constants in VASP, 4 runs (97 to 102 atoms): 624 to 1,252 s each on 16 vCPUs (AMD EPYC, Intel Xeon).", "r²SCAN+rVV10 elastic constants in VASP, 6 runs (97 to 102 atoms): 1,133 to 2,373 s each on 16 vCPUs (AMD EPYC, Intel Xeon).", "HSE06 levels in VASP, 4 runs (97 to 102 atoms): 191 to 351 s each on 16 vCPUs (AMD EPYC, Intel Xeon).", "r²SCAN optical spectrum in VASP, 4 runs (97 to 102 atoms): 1,393 to 2,736 s each on 16 vCPUs (AMD EPYC, Intel Xeon).", "melt and quench on the learned potential PET-MAD-S 1.6 (102 atoms): 7,027 s on 4 vCPUs (Intel Xeon)."]}